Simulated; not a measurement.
{"formula": "V2O3(SeO4)2", "space_group": "C2/c", "property": "Seebeck coefficient against doping and temperature", "of": {"carriers": "holes"}, "method": {"name": "Boltzmann equation at a constant relaxation time, on HSE06's bands with spin–orbit coupling, as our own script fitted them to its levels and r²SCAN's", "program": "The DFT code and BoltzTraP2 26.3.1", "known_error": "In our only tests with gaps over 1 eV in r²SCAN, on three oxides and TiCoSb, whose gaps reach 2.2 eV, it fell short of all 14 measured coefficients, typically by a third."}, "notes": ["BoltzTraP2 interpolated the bands from 95 k-points that symmetry leaves distinct, and misses further points near the edges by about 2 meV.", "Each mass is that of one parabolic band with as many holes and the same conductivity or Seebeck coefficient.", "The values without an axis are for grains of all orientations side by side. In so low a symmetry the axes are the conductivity's principal ones, which are found anew at each doping and temperature.", "While one sign of carrier conducts, the coefficient depends on how the relaxation time changes with energy, and not on its length. The second set of values has scattering in proportion to the density of states, which in doped crystals missed measurements by more, nearly always falling short, and sometimes had the wrong sign.", "Doping only moves the Fermi level in the static crystal's bands, which is crude at 10²¹ per cm³. Phonon drag and polarons are left out, and whether the crystal can be so doped or so heated isn't calculated.", "The remaining notes are on the crystal's structure and ground state.", "In our tests on thirteen oxides of pentavalent V, the gap in r²SCAN was from 13% narrower than the measured one to 30% wider, and more often wider."], "caution": "Some of these results are doubtful; see the notes after them.", "values": {"net_doping_per_cm3": [1e+18, 1e+19, 1e+20, 1e+21], "seebeck_coefficient_microvolt_per_K": {"300 K": [721, 523, 324, 128], "600 K": [776, 578, 380, 182], "900 K": [817, 618, 420, 223]}, "seebeck_coefficient_with_scattering_by_density_of_states_microvolt_per_K": {"300 K": [693, 494, 296, 99], "600 K": [746, 548, 350, 150], "900 K": [784, 585, 387, 188]}, "seebeck_coefficient_by_axis_microvolt_per_K": {"best conducting": {"300 K": [722, 523, 325, 126], "600 K": [767, 569, 370, 169], "900 K": [798, 600, 401, 201]}, "second": {"300 K": [714, 515, 317, 118], "600 K": [772, 574, 376, 179], "900 K": [822, 624, 426, 231]}, "third": {"300 K": [772, 574, 377, 196], "600 K": [836, 637, 439, 239], "900 K": [862, 664, 465, 266]}}, "conductivity_over_relaxation_time_1e18_per_ohm_m_s": {"300 K": [0.0062, 0.062, 0.61, 5.6], "600 K": [0.0044, 0.044, 0.43, 3.9], "900 K": [0.003, 0.03, 0.3, 2.8]}, "conductivity_over_relaxation_time_by_axis_1e18_per_ohm_m_s": {"best conducting": {"300 K": [0.009, 0.09, 0.89, 8.2], "600 K": [0.0061, 0.061, 0.6, 5.4], "900 K": [0.004, 0.04, 0.4, 3.6]}, "second": {"300 K": [0.0084, 0.084, 0.83, 7.3], "600 K": [0.0056, 0.056, 0.55, 4.9], "900 K": [0.0039, 0.039, 0.39, 3.6]}, "third": {"300 K": [0.0012, 0.012, 0.12, 1.3], "600 K": [0.0014, 0.014, 0.14, 1.4], "900 K": [0.0012, 0.012, 0.12, 1.2]}}, "fermi_level_below_the_valence_band_top_eV": {"300 K": [-0.16, -0.1, -0.04, 0.04], "600 K": [-0.38, -0.26, -0.14, -0.01], "900 K": [-0.61, -0.43, -0.25, -0.07]}, "conductivity_mass_in_electron_masses": {"300 K": [4.6, 4.6, 4.6, 5.0], "600 K": [6.5, 6.5, 6.5, 7.3], "900 K": [9.2, 9.3, 9.3, 10]}, "seebeck_mass_in_electron_masses": {"300 K": [5.8, 5.8, 5.7, 4.9], "600 K": [4.5, 4.5, 4.4, 4.1], "900 K": [4.1, 4.1, 4.1, 3.9]}, "highest_power_factor_over_relaxation_time_1e10_W_per_m_K2_s": {"300 K": 10, "600 K": 13, "900 K": 14}, "doping_at_that_power_factor_per_cm3": {"300 K": 5e+20, "600 K": 9e+20, "900 K": 1e+21}, "seebeck_coefficient_at_that_power_factor_microvolt_per_K": {"300 K": 180, "600 K": 191, "900 K": 223}, "gap_of_these_bands_eV": 3.73}, "structure": {"cell": {"a": 15.398, "b": 5.567, "c": 9.815, "beta": 111.54}, "sites": [["V", "8f", 0.1214, 0.0863, 0.2933], ["Se", "8f", 0.1467, 0.3647, 0.5995], ["O", "4e", 0, 0.1123, 0.25], ["O", "8f", 0.0909, 0.4059, 0.1254], ["O", "8f", 0.0956, 0.1095, 0.6181], ["O", "8f", 0.1474, 0.3634, 0.4306], ["O", "8f", 0.1514, 0.1157, 0.9113], ["O", "8f", 0.2445, 0.151, 0.2805]], "relaxed_in": "r²SCAN", "starting_structure": "a calculated one from the Materials Project"}, "ground_state": {"method": "r²SCAN", "program": "dft", "energy_above_hull_meV_per_atom": 28, "magnetic_order": "none"}, "notes_on_the_results": {"notes": ["The bands are r²SCAN's, corrected by a fit to HSE06's own levels at 48 k-points. Near the edges the fit misses a point that is left out of it by about 8 meV, on average.", "The bands have a gap of 3.73 eV, against a gap of 2.45 eV in r²SCAN with spin–orbit coupling.", "Within 0.3 eV of their top, the valence bands have maxima at the zone-boundary point k = (1, 0, 0) (one valley), at the zone-boundary point k = (1, 0, −0.5) (one valley, 0.01 eV lower), at Γ (one valley, 0.17 eV lower), at Γ (one valley, 0.22 eV lower) and further off at other points. Here k is in the reciprocal axes of the conventional cell. Near the valence band's top the fit misses one of HSE06's own levels by 32 meV, so a valley there may be only the fit's, and the holes' masses and coefficients may be well off. Valleys with a barrier of under 15 meV between them count as one.", "The highest power factor is sought among the dopings of 10¹⁷ to 10²¹ per cm³ that give the coefficient the carriers' own sign, and leave the Fermi level within 0.5 eV of the gap. At 900 K it is still rising at one of those limits."]}, "run_times": {"this_property": ["r²SCAN+SOC single point with band energies, 4 runs (30 atoms, 30 k-points): from 22 s (bands at 6 k-points) to 56 s (bands at 42 k-points) on 16 vCPUs (AMD EPYC), summing to 2.9 min.", "Gaussian-process model of a hybrid's correction to the bands, 4 runs: 1 to 2 s each on 4 vCPUs (AMD EPYC), summing to 5 s.", "HSE06+SOC single point with band energies, 7 runs (30 atoms, 12 k-points, bands at 6 k-points, light settings): 73 s to 1.7 min each on 32 vCPUs (AMD EPYC), summing to 9.9 min.", "BoltzTraP2, band interpolation and Boltzmann transport (30 atoms, 27 bands, 95 irreducible k-points): 5 s on 4 vCPUs (AMD EPYC).", "BoltzTraP2, band interpolation and search for valleys (30 atoms, 27 bands, 95 irreducible k-points): 2 s on 4 vCPUs (AMD EPYC).", "Together these used 6.1 vCPU-hours."]}}